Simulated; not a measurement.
{"formula": "CoSn2", "space_group": "C2/m", "property": "Mössbauer parameters", "of": {"nucleus": "119Sn"}, "method": {"name": "r²SCAN", "program": "dft", "known_error": "In our tests its isomer shifts missed 27 measured ones by 0.12 mm/s on average, and its splittings were typically a quarter off, and too large for tin(II)."}, "notes": ["The parameters are for atoms at rest. Velocities are for the γ ray of 23.87 keV. The splitting has the sign of eQVzz, for the excited level's tabulated quadrupole moment Q of −132 mb (Stone, IAEA, INDC(NDS)-0833, 2021). A site's number counts its element's sites in the structure's order.", "The hyperfine field rests on the calculated magnetic order, leaves out its orbital and dipolar parts, and isn't given as a value. At Sb in Pd₂MnSb it was 15% too large (Phys. Rev. C 13, OSTI 7362589).", "The isomer shift is against CaSnO₃ or SnO₂, from the density at the nucleus by a straight line that is fitted to the measured shifts of 27 sites. How well it ranks similar crystals hasn't been tested.", "Spin–orbit coupling is left out, which can move the gradients at and beside Sn. In our tests it moved some heavy elements' by next to nothing, and Bi's in Bi₂Se₃ by over half.", "The gradients are those of the magnetic state, whose order, uneven filling of the orbitals or slight distortion can give a site a gradient or an asymmetry that the structure's symmetry forbids.", "The remaining notes are on the crystal's structure and ground state.", "r²SCAN puts the magnetic metals Cr, Fe and Co too low in energy beside many of their compounds, so one that has been made can seem unstable, most of all where that element is among its competing phases. r²SCAN puts grey tin, the reference for Sn, about 0.1 eV per atom too far below white tin, the metal (against the real difference in Mehl et al., arXiv:2010.07168). So a metal's formation energy can be about 0.1 eV too high for each Sn atom, as our fit to measured intermetallics also finds, with a wide scatter. That changes its energy above the hull only where elemental Sn is a competing phase.", "r²SCAN can give a metal moments that are too large, or that the real one lacks, and can choose the wrong order."], "caution": "The crystal's structure or ground state is in some doubt; see the notes after the results.", "values": {"sites": {"Sn1": {"isomer_shift_mm_per_s": 2.08, "quadrupole_splitting_mm_per_s": -0.55, "Vzz_1e21_V_per_m2": 6.58, "asymmetry": 0.12, "Vzz_axis": "at 89° to its shortest bond (to Co)", "contact_hyperfine_field_T": null}, "Sn2": {"isomer_shift_mm_per_s": 2.17, "quadrupole_splitting_mm_per_s": -1.23, "Vzz_1e21_V_per_m2": 14.8, "asymmetry": 0.12, "Vzz_axis": "at 82° to its shortest bond (to Co)", "contact_hyperfine_field_T": null}}, "mean_isomer_shift_mm_per_s": 2.12}, "structure": {"cell": {"a": 9.346, "b": 3.946, "c": 7.422, "beta": 121.78}, "sites": [["Co", "4i", 0.1373, 0, 0.167], ["Sn", "4i", 0.1773, 0, 0.5764], ["Sn", "4i", 0.4054, 0, 0.1147]], "relaxed_in": "r²SCAN", "starting_structure": "a calculated one from the Alexandria database"}, "ground_state": {"method": "r²SCAN", "program": "dft", "energy_above_hull_meV_per_atom": 144, "magnetic_order": "ferromagnetic"}, "notes_on_the_results": {"notes": ["At Sn1 the calculation gives a contact hyperfine field of +20.0 T, counted as positive along the crystal's net spin moment.", "At Sn2 the calculation gives a contact hyperfine field of +43.1 T, counted as positive along the crystal's net spin moment.", "By Löwdin's projections, Sn1's valence shell holds 1.47 s and 2.65 p electrons, of which the p orbital along the axis of Vzz holds 0.83 electrons, and the two across it 0.91 each on average; Sn2's valence shell holds 1.55 s and 2.60 p electrons, of which the p orbital along the axis of Vzz holds 0.75 electrons, and the two across it 0.93 each on average. These counts move charge from anions to cations, so they compare only between sites with like neighbours, and to about 0.03 electron. In our tests an imbalance of under 0.2 electron followed the gradient poorly. In a few test crystals an s electron was worth about +3.6 mm/s of shift, and a p electron −0.4.", "The remaining notes are on the crystal's structure and ground state.", "Another structure of this formula, one built by analogy with a form of IrSn₂, in space group Fm-3m, lies 86 meV per atom below the crystal.", "Another structure of this formula, a measured one (COD 1524261) in space group I4/mcm, lies 30 meV per atom below the crystal."]}, "run_times": {"this_property": ["r²SCAN single point with electric field gradients, 2 runs (6 atoms, spin-polarised): 2.1 min (3,456 k-points) and 2.3 min (1,728 k-points) on 16 vCPUs (AMD EPYC).", "r²SCAN single point (6 atoms, 1,152 k-points, spin-polarised): 63 s on 16 vCPUs (AMD EPYC).", "Together these used 86 vCPU-minutes."]}}